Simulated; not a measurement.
{"material": "amorphous SiO₂/largely crystalline HfO₂ with an oxide layer of 50% B and 50% Mg", "family": "dipole layers between amorphous silica and largely crystalline hafnia", "design": {"dopant": "Mg", "codopant": "B", "share": 50}, "added_cations_1e14_per_cm2": {"B": 3.63, "Mg": 3.63}, "method": "Learned potentials made this structure. NEP89 quenched the two films, and PET-MAD relaxed them, and then, with every mass set to 25 u, melted the middle of the stack at 5000 K, held it at 3200 K for 4.5 ps, cooled it to 1400 K in 9 ps and then to 100 K, and relaxed it. r²SCAN at 500 eV (PAW, Γ point, dipole correction) then relaxed it for up to 12 steps, towards 0.12 eV/Å. Atoms tagged 0 stayed where the potentials put them, and those tagged 2 moved as one body. The undoped stacks' and crystalline oxides' values were calculated beforehand in the DFT code, with the same PAW files. A threshold shift is the vacuum step of a blank, which is the same stack with a layer of HfO₂, less this stack's.", "check_against_measurements": "This method missed its check: for six elements, differences between mean shifts were 0.32 V off, where 0.25 was allowed and predicting no change gives 0.44. That supports a large change's direction, and not its size. The other quantities are unchecked.", "limits": "There is no silicon channel, gate metal or fixed charge, and the layer was put at the interface by hand. The potentials have no explicit long-range electrostatics. PET-MAD's energies favour large dipoles more than r²SCAN's do, so it probably exaggerates differences between layers. The slab's free faces can set its gap. The melt's height is fixed by an assumed volume for each oxide, which the added thickness mostly repeats.", "note": "This is one small glass. Its step scatters from glass to glass by 0.6 to 1.2 V, depending on the layer, so only the mean of many is a prediction. A state's shares are as the DFT code divides it among the atoms, and another division would give other shares.", "zero_of_the_shifts": "The blank only adds HfO₂ to HfO₂, which should shift nothing, yet its vacuum step lies 0.26 ± 0.05 V from that of the stack with no layer, for an unknown cause. So the zero of these shifts is unsure by about that much, and those from the blank were mostly more negative than the measured ones. This layer's mean shift is negative from the blank and positive from the stack with no layer, so the calculation doesn't show which way it moves a threshold.", "threshold_shift_of_all_cells_V": {"mean": -0.23, "standard_error": 0.079, "cells": 127, "mean_from_the_stack_with_no_layer": 0.039}, "r2SCAN": {"vacuum_step_hafnia_less_silica_eV": -1.547, "slab_gap_eV": 4.205, "highest_filled_state_shares": {"Si": 0.03, "O": 0.95, "Hf": 0.0, "Mg": 0.02, "B": 0.0}, "lowest_empty_state_shares": {"Si": 0.0, "O": 0.42, "Hf": 0.58, "Mg": 0.01, "B": 0.0}, "threshold_shift_V": -0.079, "largest_force_left_eV_per_angstrom": 0.072, "dopants": {"B": {"effective_coordination_number": 3.12, "oxygen_bond_angstrom": 1.391, "share_of_its_oxygens_on_Si": 0.33, "share_of_its_oxygens_on_Hf": 0.5}, "Mg": {"effective_coordination_number": 4.18, "oxygen_bond_angstrom": 2.015, "share_of_its_oxygens_on_Si": 0.69, "share_of_its_oxygens_on_Hf": 0.44}}, "Si_O_Si_bridges": 42, "oxygens_on_one_Si": 12, "O_O_bonds": 0}, "structure_from_the_learned_potentials": {"cell_angstrom": [10.5, 10.5, 28.0], "elements": "Si Si O O Si O O Si O Si Si Si O O O O Si Si O O O O Si O O O O O Si O Si O O O O O Si O Si O Si O O O O O O O O O Si O Si Si Si Si O Si O O O O O Si Si O O O O O O Si O O O O O O Hf O O O O O Hf O O Hf O Hf O O Hf O O O Hf Hf O Hf Hf O O Hf O O O O Hf Hf O Hf Hf Hf O O O O Hf O O O O O O O Hf O Hf Hf O O Hf O O O O Hf Hf Hf O Hf O O O Mg O O Mg B O O O B O O Mg O O B B Mg", "tags": "100111101110010111010010101001011010100111000111111010001110000100111010112212212112222221111121121222211212222121211112221111112122212121211122111111111111111111", "positions_angstrom": [[7.701, 4.873, 13.771], [10.06, 7.42, 6.208], [2.42, 7.739, 7.347], [5.598, 9.397, 10.0], [9.224, 1.331, 15.46], [8.726, 3.228, 10.144], [4.099, 4.378, 9.905], [6.4, 3.985, 6.755], [6.885, 0.949, 10.885], [1.374, 1.022, 11.879], [8.544, 9.558, 13.482], [7.18, 6.887, 5.902], [9.618, 8.591, 7.26], [2.297, 1.643, 13.014], [2.889, 2.609, 8.271], [0.465, 9.513, 9.837], [10.28, 3.385, 10.705], [7.814, 4.475, 9.51], [6.654, 5.325, 5.812], [10.301, 4.774, 11.556], [2.307, 5.9, 5.551], [6.117, 7.909, 5.171], [5.168, 5.152, 10.865], [0.992, 3.598, 6.745], [5.531, 6.641, 10.272], [8.722, 7.001, 5.342], [10.214, 7.441, 11.394], [6.251, 1.048, 8.319], [8.091, 9.01, 7.625], [6.429, 5.064, 14.851], [3.432, 8.661, 8.197], [2.142, 0.832, 10.47], [4.075, 1.86, 14.55], [0.709, 1.144, 8.192], [4.864, 5.163, 12.395], [4.889, 4.062, 7.324], [9.291, 6.074, 11.423], [2.571, 5.163, 8.025], [4.986, 8.916, 5.796], [3.482, 8.109, 9.729], [1.526, 0.092, 9.147], [0.912, 9.961, 12.374], [0.806, 8.001, 5.304], [0.138, 6.085, 6.969], [6.625, 2.439, 6.174], [8.671, 0.557, 14.132], [7.023, 9.071, 13.424], [8.138, 6.028, 12.592], [0.136, 2.062, 11.589], [8.573, 5.846, 9.943], [4.88, 8.096, 10.591], [2.778, 10.134, 8.19], [10.372, 9.071, 11.301], [1.266, 2.675, 8.08], [3.678, 4.028, 8.391], [6.469, 0.862, 6.694], [6.525, 4.238, 10.487], [5.44, 8.842, 13.55], [8.983, 5.159, 14.772], [7.447, 4.266, 7.954], [7.717, 10.283, 6.638], [4.834, 8.659, 7.403], [3.55, 8.438, 5.11], [6.673, 0.062, 9.622], [1.484, 5.181, 6.8], [7.299, 7.582, 7.388], [0.668, 3.479, 9.371], [7.933, 9.616, 9.105], [5.286, 7.788, 14.789], [5.354, 0.035, 5.769], [4.753, 8.214, 12.211], [2.321, 7.546, 5.732], [2.451, 9.544, 17.245], [8.448, 4.058, 16.873], [3.612, 4.393, 22.839], [6.057, 7.887, 22.887], [7.85, 0.927, 19.176], [6.377, 6.135, 21.075], [7.494, 0.887, 21.355], [2.192, 6.167, 17.199], [3.656, 6.132, 20.878], [1.28, 7.657, 15.615], [2.398, 7.827, 19.254], [8.911, 9.635, 20.878], [7.495, 4.386, 21.361], [8.865, 7.887, 22.835], [3.611, 0.888, 22.83], [2.246, 7.884, 21.356], [6.052, 0.882, 22.88], [1.167, 4.076, 17.737], [4.957, 9.728, 16.956], [2.845, 5.963, 14.824], [8.703, 9.604, 18.716], [4.998, 4.511, 18.766], [8.859, 0.889, 22.831], [5.691, 2.698, 17.286], [1.142, 8.089, 17.725], [10.159, 6.135, 22.464], [9.875, 7.173, 17.499], [2.246, 4.386, 21.361], [4.91, 9.633, 22.458], [6.376, 2.637, 21.072], [1.131, 9.636, 21.077], [6.326, 4.639, 16.972], [0.174, 2.259, 17.981], [6.056, 4.382, 22.89], [0.12, 9.755, 18.314], [8.904, 2.64, 20.878], [4.908, 6.134, 22.466], [2.242, 0.887, 21.359], [3.655, 2.643, 20.88], [8.708, 6.041, 18.713], [7.497, 7.885, 21.36], [4.082, 2.662, 18.734], [1.127, 6.134, 21.069], [10.133, 4.534, 18.938], [5.069, 0.851, 18.881], [7.283, 6.437, 17.301], [8.808, 2.79, 18.568], [8.863, 4.393, 22.836], [3.659, 9.633, 20.874], [1.126, 2.636, 21.069], [2.503, 0.843, 19.148], [7.963, 7.868, 19.35], [2.651, 2.627, 17.242], [7.444, 9.346, 17.174], [1.497, 0.854, 17.207], [8.292, 1.455, 16.817], [10.158, 9.634, 22.465], [3.809, 6.112, 18.664], [0.807, 7.883, 22.886], [0.802, 0.887, 22.888], [4.908, 2.635, 22.465], [2.519, 4.435, 19.228], [0.806, 4.383, 22.886], [7.558, 4.339, 19.187], [3.615, 7.886, 22.829], [3.868, 9.696, 18.737], [10.157, 2.636, 22.463], [5.885, 7.909, 16.807], [7.66, 3.445, 13.139], [6.35, 0.733, 17.151], [6.382, 9.634, 21.067], [8.905, 6.137, 20.878], [4.652, 10.233, 13.792], [7.254, 2.601, 11.562], [4.831, 6.074, 16.81], [9.55, 8.56, 14.298], [9.86, 6.842, 15.411], [2.827, 1.363, 14.253], [10.416, 0.327, 15.946], [8.986, 9.641, 11.894], [9.712, 2.832, 15.151], [5.008, 0.852, 14.526], [0.206, 4.771, 16.171], [2.159, 0.588, 15.136], [0.821, 9.576, 14.589], [6.157, 0.92, 15.199], [4.928, 7.859, 18.675], [9.48, 4.14, 15.721], [2.173, 6.532, 15.758], [4.654, 5.839, 14.184]]}, "structure_after_r2SCAN": {"cell_angstrom": [10.5, 10.5, 28.0], "elements": "Si Si O O Si O O Si O Si Si Si O O O O Si Si O O O O Si O O O O O Si O Si O O O O O Si O Si O Si O O O O O O O O O Si O Si Si Si Si O Si O O O O O Si Si O O O O O O Si O O O O O O Hf O O O O O Hf O O Hf O Hf O O Hf O O O Hf Hf O Hf Hf O O Hf O O O O Hf Hf O Hf Hf Hf O O O O Hf O O O O O O O Hf O Hf Hf O O Hf O O O O Hf Hf Hf O Hf O O O Mg O O Mg B O O O B O O Mg O O B B Mg", "tags": "100111101110010111010010101001011010100111000111111010001110000100111010112212212112222221111121121222211212222121211112221111112122212121211122111111111111111111", "positions_angstrom": [[7.824, 4.992, 13.578], [10.06, 7.42, 6.208], [2.42, 7.739, 7.347], [5.597, 9.417, 9.929], [9.431, 1.526, 15.166], [8.75, 3.244, 10.109], [4.124, 4.373, 9.893], [6.4, 3.985, 6.755], [6.918, 0.944, 10.878], [1.424, 1.101, 11.781], [8.672, 9.707, 13.301], [7.18, 6.887, 5.902], [9.618, 8.591, 7.26], [2.394, 1.801, 12.819], [2.889, 2.609, 8.271], [0.55, 9.484, 9.756], [10.292, 3.415, 10.679], [7.855, 4.496, 9.48], [6.654, 5.325, 5.812], [10.338, 4.816, 11.5], [2.307, 5.9, 5.551], [6.117, 7.909, 5.171], [5.211, 5.173, 10.803], [0.992, 3.598, 6.745], [5.56, 6.648, 10.164], [8.722, 7.001, 5.342], [10.314, 7.47, 11.317], [6.251, 1.048, 8.319], [8.091, 9.01, 7.625], [6.594, 5.206, 14.67], [3.432, 8.661, 8.197], [2.178, 0.887, 10.385], [4.259, 2.032, 14.242], [0.709, 1.144, 8.192], [4.951, 5.195, 12.334], [4.889, 4.062, 7.324], [9.365, 6.129, 11.296], [2.571, 5.163, 8.025], [4.986, 8.916, 5.796], [3.488, 8.109, 9.724], [1.549, 0.109, 9.108], [1.015, 10.023, 12.278], [0.806, 8.001, 5.304], [0.138, 6.085, 6.969], [6.625, 2.439, 6.174], [8.83, 0.731, 13.872], [7.156, 9.209, 13.255], [8.154, 6.15, 12.395], [0.145, 2.085, 11.541], [8.66, 5.866, 9.82], [4.921, 8.097, 10.514], [2.778, 10.134, 8.19], [10.475, 9.094, 11.217], [1.266, 2.675, 8.08], [3.678, 4.028, 8.391], [6.469, 0.862, 6.694], [6.57, 4.271, 10.448], [5.58, 8.966, 13.383], [9.154, 5.325, 14.493], [7.447, 4.266, 7.954], [7.717, 10.283, 6.638], [4.834, 8.659, 7.403], [3.55, 8.438, 5.11], [6.691, 0.072, 9.608], [1.484, 5.181, 6.8], [7.299, 7.582, 7.388], [0.687, 3.504, 9.354], [7.95, 9.623, 9.1], [5.451, 7.94, 14.636], [5.354, 0.035, 5.769], [4.86, 8.224, 12.131], [2.321, 7.546, 5.732], [2.674, 9.724, 16.964], [8.669, 4.231, 16.582], [3.832, 4.575, 22.524], [6.278, 8.069, 22.572], [8.073, 1.092, 18.859], [6.597, 6.317, 20.76], [7.714, 1.069, 21.039], [2.392, 6.358, 16.905], [3.876, 6.314, 20.563], [1.462, 7.848, 15.343], [2.608, 7.994, 18.954], [9.131, 9.817, 20.563], [7.715, 4.568, 21.046], [9.085, 8.069, 22.52], [3.831, 1.07, 22.515], [2.466, 8.066, 21.041], [6.273, 1.064, 22.564], [1.377, 4.272, 17.418], [5.185, 9.902, 16.687], [2.978, 6.132, 14.528], [8.932, 9.775, 18.398], [5.201, 4.679, 18.52], [9.079, 1.071, 22.516], [5.882, 2.871, 16.999], [1.368, 8.289, 17.437], [10.379, 6.317, 22.148], [10.083, 7.404, 17.246], [2.466, 4.568, 21.046], [5.131, 9.815, 22.143], [6.596, 2.819, 20.757], [1.351, 9.818, 20.761], [6.542, 4.799, 16.756], [0.381, 2.457, 17.652], [6.276, 4.564, 22.575], [0.352, 9.961, 18.023], [9.125, 2.822, 20.563], [5.128, 6.316, 22.151], [2.463, 1.069, 21.044], [3.876, 2.825, 20.565], [8.936, 6.226, 18.419], [7.717, 8.067, 21.045], [4.281, 2.833, 18.43], [1.347, 6.316, 20.754], [10.352, 4.713, 18.632], [5.285, 1.034, 18.597], [7.516, 6.61, 17.015], [9.034, 2.961, 18.26], [9.083, 4.575, 22.521], [3.879, 9.815, 20.559], [1.346, 2.818, 20.754], [2.727, 1.043, 18.844], [8.159, 8.054, 19.038], [2.855, 2.816, 16.931], [7.673, 9.534, 16.863], [1.703, 1.039, 16.918], [8.488, 1.655, 16.508], [10.378, 9.816, 22.15], [4.011, 6.283, 18.37], [1.028, 8.065, 22.571], [1.022, 1.069, 22.573], [5.128, 2.817, 22.15], [2.718, 4.616, 18.913], [1.026, 4.565, 22.571], [7.765, 4.522, 18.857], [3.835, 8.068, 22.514], [4.093, 9.881, 18.439], [10.377, 2.818, 22.148], [6.123, 8.083, 16.591], [7.816, 3.541, 13.008], [6.56, 0.92, 16.854], [6.602, 9.816, 20.752], [9.125, 6.319, 20.563], [4.801, 10.37, 13.556], [7.262, 2.618, 11.52], [5.04, 6.23, 16.562], [9.677, 8.715, 14.12], [10.04, 6.989, 15.165], [3.003, 1.522, 14.013], [10.613, 0.511, 15.65], [9.093, 9.724, 11.713], [9.959, 3.016, 14.868], [5.178, 1.012, 14.247], [0.394, 5.004, 15.876], [2.39, 0.724, 14.912], [0.998, 9.694, 14.374], [6.333, 1.094, 14.911], [5.136, 8.034, 18.412], [9.684, 4.323, 15.426], [2.346, 6.716, 15.475], [4.818, 6.001, 14.056]]}, "run_times": ["melt and quench of 2 cells with the learned potential PET-MAD, 64 runs (162 atoms): 2,674 to 4,575 s each on 4 vCPUs (AMD EPYC, Intel Xeon).", "r²SCAN relaxation, 128 runs (162 atoms): 99 to 1,332 s each on 16 vCPUs (AMD EPYC, Intel Xeon).", "HSE06 single point, 4 runs (162 atoms): 365 to 832 s each on 16 vCPUs (AMD EPYC, Intel Xeon)."]}